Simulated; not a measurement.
{"series": "Capture at the levels of Be_Si in 4H-SiC", "what_changes": "the charge", "about": "These values are gathered from the members' own records, and the series may have further members that aren't given here. A pair of members is compared in the methods that have both. The methods disagree on it if two put it in opposite orders, each by more than any stated margin, and it's otherwise too close to tell if one is within that margin. Signs are counted likewise. A percentage is null where the mean size is within the margin. Agreement between methods doesn't show that they're right.", "quantities": [{"quantity": "the level above the valence band, in eV", "methods_and_checks": ["DFT, in supercells of 120 to 224 sites, with the screened hybrid HSE06, r²SCAN with 1/ε∞ of exact exchange (DD-r²SCAN), the middle-range hybrid HISS and plain r²SCAN. Each has its own band edges and its own curves, along the line between the two charges' minima. A small v is a vacancy. HSE06's levels passed their lab check, missing 55 measured ones, mostly in Si, Ge and GaN, by 0.13 eV on average (10% of the gap), while HISS's and r²SCAN's failed it. HSE06's differences within a host missed by 0.14 eV, nearly their own mean size, its only three in oxides were about 0.4 eV too shallow, and no gate oxide or silicon nitride was checked."], "members": [{"member": "(0/-1)", "note": "It lies on the hexagonal site of Si. Its own record has further notes.", "HSE06": 0.35, "DD-r²SCAN": 0.49, "HISS": 0.56, "r²SCAN": 0.16}, {"member": "(-1/-2)", "note": "It lies on the hexagonal site of Si. Its own record has further notes.", "HSE06": 1.13, "DD-r²SCAN": 1.31, "HISS": 1.48, "r²SCAN": 0.82}], "agreement": {"margin": 0.03, "all methods": {"on_each_member's_sign": {"disagree": 0}, "on_each_pair's_order": {"disagree": 0}}, "DD-r²SCAN against HSE06": {"on_each_member's_sign": {"disagree": 0}, "on_each_pair's_order": {"disagree": 0}, "mean_difference": 0.16, "mean_absolute_difference_as_percent_of_the_mean_size": 21.6, "mean_absolute_difference_in_changes_between_members_as_percent_of_their_mean_size": 5.1}, "HISS against HSE06": {"on_each_member's_sign": {"disagree": 0}, "on_each_pair's_order": {"disagree": 0}, "mean_difference": 0.28, "mean_absolute_difference_as_percent_of_the_mean_size": 37.8, "mean_absolute_difference_in_changes_between_members_as_percent_of_their_mean_size": 17.9}, "r²SCAN against HSE06": {"on_each_member's_sign": {"disagree": 0}, "on_each_pair's_order": {"disagree": 0}, "mean_difference": -0.25, "mean_absolute_difference_as_percent_of_the_mean_size": 33.8, "mean_absolute_difference_in_changes_between_members_as_percent_of_their_mean_size": 15.4}}}, {"quantity": "the mean of the two charges' relaxation energies, in eV", "methods_and_checks": ["DFT, in supercells of 120 to 224 sites, with the screened hybrid HSE06, r²SCAN with 1/ε∞ of exact exchange (DD-r²SCAN), the middle-range hybrid HISS and plain r²SCAN. Each has its own band edges and its own curves, along the line between the two charges' minima. A small v is a vacancy. These missed their lab check: 20 in HSE06, mostly in GaN, were too large by 0.17 eV on average (53% of their mean), as an offset and not a factor, though changes within a host were good to 28%."], "members": [{"member": "(0/-1)", "note": "It lies on the hexagonal site of Si. Its own record has further notes. HSE06's, DD-r²SCAN's, HISS's and r²SCAN's rest on an extended curve.", "HSE06": 0.39, "DD-r²SCAN": 0.44, "HISS": 0.65, "r²SCAN": 0.19}, {"member": "(-1/-2)", "note": "It lies on the hexagonal site of Si. Its own record has further notes. r²SCAN's rests on an extended curve.", "HSE06": 0.62, "DD-r²SCAN": 0.67, "HISS": 0.81, "r²SCAN": 0.49}], "agreement": {"margin": 0.03, "all methods": {"on_each_member's_sign": {"disagree": 0}, "on_each_pair's_order": {"disagree": 0}}, "DD-r²SCAN against HSE06": {"on_each_member's_sign": {"disagree": 0}, "on_each_pair's_order": {"disagree": 0}, "mean_difference": 0.05, "mean_absolute_difference_as_percent_of_the_mean_size": 9.9, "mean_absolute_difference_in_changes_between_members_as_percent_of_their_mean_size": 0.0}, "HISS against HSE06": {"on_each_member's_sign": {"disagree": 0}, "on_each_pair's_order": {"disagree": 0}, "mean_difference": 0.225, "mean_absolute_difference_as_percent_of_the_mean_size": 44.6, "mean_absolute_difference_in_changes_between_members_as_percent_of_their_mean_size": 30.4}, "r²SCAN against HSE06": {"on_each_member's_sign": {"disagree": 0}, "on_each_pair's_order": {"disagree": 0}, "mean_difference": -0.165, "mean_absolute_difference_as_percent_of_the_mean_size": 32.7, "mean_absolute_difference_in_changes_between_members_as_percent_of_their_mean_size": 30.4}}}, {"quantity": "the classical barrier to capturing a hole, in eV, where the level is in the gap and the curves give one under 2.5", "methods_and_checks": ["DFT, in supercells of 120 to 224 sites, with the screened hybrid HSE06, r²SCAN with 1/ε∞ of exact exchange (DD-r²SCAN), the middle-range hybrid HISS and plain r²SCAN. Each has its own band edges and its own curves, along the line between the two charges' minima. A small v is a vacancy. These missed their lab check: half of 16 in HSE06 were 0.12 to 2.3 eV where the measured activation energy is under 0.09, so a high one doesn't show that the real capture is slow."], "members": [{"member": "(0/-1)", "note": "It lies on the hexagonal site of Si. Its own record has further notes. HSE06's, DD-r²SCAN's, HISS's and r²SCAN's rest on an extended curve.", "HSE06": 0.0, "DD-r²SCAN": 0.03, "HISS": 0.0, "r²SCAN": 0.0}, {"member": "(-1/-2)", "note": "It lies on the hexagonal site of Si. Its own record has further notes. HSE06's, DD-r²SCAN's and HISS's rest on an extended curve."}]}]}